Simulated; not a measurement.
{"formula": "Bi2FeSbO8", "space_group": "Cmmm", "property": "surface energy and work function", "of": {"face": "(1 1 0)", "termination": "half a plane of Bi, with 2 O at 1.04 Å beneath it as cut"}, "method": {"name": "r²SCAN on a slab", "program": "dft", "known_error": "In our r²SCAN tests on four faces of Fe and Ni, work functions were 0.25 to 1.0 eV too low, and Fe's mean surface energy matched measurement; other magnets' are untested."}, "notes": ["The slab was started in the crystal's magnetic order, and no other was tried at the face.", "The surface stress is rough: in our test on one face of a metal, it went from 0.8 to 1.9 N/m with the mesh and the thickness.", "The moments are sizes, for each element's outermost atoms, however deep those lie. Each is within a sphere whose radius is about 0.4 of its atom's shortest bond, so a change in that bond at the face changes the value by that alone.", "The cut leaves half of one plane on each side, and a face that ends in a whole plane can have very different values.", "The cut breaks 18.6 Bi–O (2.21 to 2.23 Å) bonds per nm², for the two new faces together.", "The slab's atoms weren't shaken in DFT, so any distortion that orders the orbitals at the face may have been missed. In our tests with a U on six faces whose ions have a choice of orbitals, shaking lowered two surface energies, by 12 and 23%.", "The slab is bare and stoichiometric. A learned potential (PET-OMat) chose its cut and starting positions, from which r²SCAN relaxed it, with its middle held. A reconstruction may have been missed, and no other thickness was tried.", "The values leave out spin–orbit coupling.", "The remaining notes are on the crystal's structure and ground state.", "Without a U, r²SCAN can turn an insulating oxide or halide with moments into a metal.", "r²SCAN can give a metal moments that are too large, or that the real one lacks, and can choose the wrong order."], "caution": "Some of these results are doubtful; see the notes after them.", "structure": {"cell": {"a": 6.831, "b": 6.959, "c": 6.627}, "sites": [["Bi", "4k", 0, 0, 0.2446], ["Fe", "2b", 0.5, 0, 0], ["Sb", "2c", 0.5, 0, 0.5], ["O", "4g", 0.2192, 0, 0], ["O", "4h", 0.2086, 0, 0.5], ["O", "8n", 0, 0.3198, 0.2613]], "relaxed_in": "r²SCAN", "starting_structure": "a calculated one from the Alexandria database", "slab": {"atoms": 72, "thickness_A": 14.6, "surface_cell": {"a": 4.88, "b": 13.25, "gamma": 90.0}}}, "values": {"surface_energy_J_per_m2": 0.59, "work_function_eV": 4.82, "tensile_surface_stress_averaged_over_directions_N_per_m": 1.8, "outer_atoms_move_out_from_slab_middle_A": {"Bi": -0.32}, "moment_within_spheres_of_topmost_atoms_μB": {"Fe": 3.6}, "their_moment_within_spheres_in_the_crystal_μB": {"Fe": 3.72}}, "ground_state": {"method": "r²SCAN", "program": "dft", "energy_above_hull_meV_per_atom": 137, "magnetic_order": "antiferromagnetic", "kind_of_order_is_decided_in_this_method": false}, "notes_on_the_results": {"notes": ["Relaxed in a learned potential, the crystal itself gains a little by distorting, which may have lowered this surface energy by up to 0.04 J/m².", "In r²SCAN+U (U = 2.5 eV on Fe) the crystal is a metal. Here it's relaxed and cut without the U, which our slabs keep only for closed shells, or for magnets with a clear gap. The slab's d or f electrons may still have settled in other orbitals than the crystal's, which isn't checked directly.", "The remaining notes are on the crystal's structure and ground state.", "The magnetic order is undecided, since the lowest states are too close to rank with confidence."]}, "run_times": {"this_property": ["The learned potential PET-OMat, first guess at the structure, which DFT may not use (24 atoms): 12 s on 4 vCPUs (AMD EPYC).", "The learned potential PET-OMat, screening and relaxations of candidate slabs, 4 runs: from 2.4 min (at most 96 atoms, 1 face) to 6.6 min (at most 96 atoms, 9 faces) on 16 vCPUs (AMD EPYC), summing to 17 min.", "r²SCAN relaxation in a fixed cell, 3 runs (spin-polarised, cell with vacuum): from 2.1 min (72 atoms, 18 k-points, 10 steps) to 6.2 min (48 atoms, 36 k-points, 11 steps) on 16 vCPUs, summing to 13 min.", "r²SCAN single point, 6 runs (spin-polarised): from 55 s (48 atoms, 320 k-points) to 4.5 min (72 atoms, 60 k-points, cell with vacuum) on 16 vCPUs, summing to 10 min.", "r²SCAN single point with band energies (72 atoms, 40 k-points, bands at 14 k-points, spin-polarised, cell with vacuum): 2.1 min on 16 vCPUs (AMD EPYC).", "Together these used 11 vCPU-hours.", "These runs were for 3 cuts of its faces together."]}}